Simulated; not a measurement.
{"formula": "KGaH4", "space_group": "Pnma", "property": "point defect", "of": {"defect": "interstitial H"}, "method": {"name": "HSE06 supercell at one k-point, with the atoms held where r²SCAN left them after a search in PBEsol, and corrected for its size", "program": "VASP 6.6.1, with our DFT code for the band gap and the permittivities, and pydefect 0.10.1 for the correction"}, "notes": ["Charges from +1 to −1 were calculated, in a supercell of 96 atoms whose images lie 11.5 Å apart. There, at one mean-value k-point, away from Γ, VASP relaxed twelve defect structures with PBEsol, and then, with r²SCAN, the best at each charge that the defect held. A relaxation stops, often at its first step in the second functional, once it is predicted to gain under 4 meV more in the first or 8 meV in the second, and that gain is counted. One that runs out of steps may have up to 50 meV left. The size correction (after Kumagai and Oba) uses a static permittivity of 6.0 to 8.2 by axis.", "Only its likeliest places were calculated, so a lower one may have been missed. Only the nearest neighbours are listed, so longer bonds may be left out.", "The remaining notes are on the crystal's structure and ground state.", "The gap in r²SCAN is typically 20 to 30% too narrow, by our tests."], "caution": "Some of these results are doubtful; see the notes after them.", "values": {"host_band_gap_eV": 6.24, "stable_charges": [1, -1], "transition_levels": [{"charges": "+1/-1", "above_valence_band_eV": 4.11, "below_conduction_band_eV": 2.13}]}, "structure": {"cell": {"a": 8.944, "b": 5.511, "c": 7.213}, "sites": [["K", "4c", 0.1793, 0.25, 0.1651], ["Ga", "4c", 0.0668, 0.25, 0.6905], ["H", "4c", 0.1998, 0.25, 0.546], ["H", "4c", 0.4078, 0.25, 0.904], ["H", "8d", 0.0835, 0.0175, 0.8198]], "relaxed_in": "r²SCAN", "starting_structure": "a measured one, of the deuterated compound, from the Crystallography Open Database"}, "ground_state": {"method": "r²SCAN", "program": "our DFT code", "energy_above_hull_meV_per_atom": 0, "magnetic_order": "none"}, "notes_on_the_results": {"notes": ["VASP then ran HSE06 on three of the defect's structures and on the perfect cell, with the atoms held. Those are the states that were stable in r²SCAN or might become so, and the hybrid hasn't tested any other charge. The valence-band top is the perfect cell's highest level, moved by r²SCAN's step from its k-point to the true top, and the gap of 6.2 eV is HSE06's by our DFT code.", "As the Fermi level rises through the gap, the defect's charge goes from +1 to −1. (+1/−1) lies 4.11 eV above the valence-band top and 2.13 eV below the conduction-band bottom. It takes more than one electron at once (negative U), and there the charge 0 lies 0.23 eV higher.", "Counting from the valence-band top, the study from r²SCAN's energies, in the same gap, has (+1/0) at 3.52 eV; (0/−1) unsettled at 4.53 eV. That study's energy at a charge of 0 isn't plain r²SCAN's, whose self-interaction tends to spread a carrier. The trapped electron's energy is taken from its orbital, as calculated in the same structure without that carrier.", "At a charge of −1, it has 1 Ga at 1.81 Å and 2 K at 2.69 Å, and one H atom has moved 1.3 Å away from it. At a charge of +1, it has 1 H at 0.79 Å, and one Ga atom has moved 1.0 Å away from it.", "With self-interaction taken out, the study in r²SCAN traps an electron 2.72 eV from the conduction-band bottom, at a charge of 0. Methods can differ by half an eV or more on such a carrier, even on one structure.", "HSE06 often makes so wide a gap too narrow, by a few tenths of an eV or, in the widest, by over 2 eV, so levels may lie further from one edge or both than is given, and one just inside the true gap may be missed.", "The remaining notes are on the crystal's structure and ground state.", "An estimate puts this formula's other structure higher. It rests on a stored DFT result in ABINIT's r²SCAN, shifted by a fit to the scale of our DFT code's r²SCAN. Only the shift depends on a structure that a learned potential relaxed."], "on_the_method": {"known_error": "This sort of defect wasn't checked systematically, but donors' levels deeper than 0.1 eV were 0.3 eV from measured ones on average, and anion vacancies' 0.5 eV."}}, "run_times": {"this_property": ["Our DFT code, r²SCAN single point (24 atoms, 36 k-points): 10 s on 4 vCPUs (AMD EPYC).", "Our DFT code, HSE06 single point with band energies (24 atoms, 16 k-points, bands at 5 k-points): 77 s on 16 vCPUs (AMD EPYC).", "Our DFT code, r²SCAN single point with band energies (24 atoms, 64 k-points, bands at 4 k-points): 13 s on 4 vCPUs (AMD EPYC).", "Our DFT code, r²SCAN DFPT Γ-point phonons, permittivity and Born charges with their ground state (24 atoms, 36 k-points, further k-points of its own for the field's response): 31 s on 16 vCPUs (AMD EPYC).", "pydefect, finite-size charge corrections, 21 runs: 2 to 3 s each on 4 vCPUs, summing to 47 s.", "Its runs, timed or not, include those on the perfect crystal, and the semilocal search for the defect's structures."]}}